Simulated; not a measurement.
{"formula": "YMnTe3", "space_group": "P2_1/m", "property": "orbital make-up of the electronic states", "method": {"name": "r²SCAN+rVV10, with Löwdin's projections of the states", "program": "our DFT code", "known_error": "In our tests on 61 crystals, our DFT code and VASP agreed within 0.05 eV on a centre and 1 point on a share nine times in ten, but another choice of orbitals often changes a share by 10 to 60% of itself, and typically moves a centre by 0.1 eV, or by 0.3 for an early metal's d and 0.7 for a metal's p."}, "notes": ["Our DFT code projects the states on free atoms' orbitals, made orthogonal by Löwdin's method, and our own script averages over energy, so counts and shares are approximate.", "A shell's centre is the mean energy of the middle 80% of its filled states, over all its element's atoms, and its marks are the means around their 10% and 90% points. Its count includes its share of the bonds, so a formally empty shell has one too.", "Energies are from the Fermi level, and states are counted down to −12 eV, or −17 for Y 4d, Te 5s and Te 5p. A shell may have gaps between its marks, so its centre is a mean and needn't be a level. Weight in a distant band can pull a mark far out, and the centre too.", "Densities of states are of both spins, and are converged to about 5%, except beside narrow peaks and in dips. Those at the Fermi level are averaged over about 0.1 eV, so beside a steep edge they take in its tail.", "The rest of the states lies in shells that aren't named, such as most elements' outer s, or in no orbital, as between the atoms. Most metals' empty p shells aren't projected on, so their neighbours' counts and shares take in part of that weight.", "The d shell of Y is wide enough to take in part of the neighbours' states, so its weight in the filled states and at the Fermi level can be too high.", "These states are calculated without spin–orbit coupling, which would split Te 5p.", "The remaining notes are on the crystal's structure and ground state.", "r²SCAN+rVV10 can give a metal moments that are too large, or that the real one lacks, and can choose the wrong order."], "values": {"filled_shells": {"Y 4d": {"electrons_per_atom": 2.0, "centre_eV": null, "lower_mark_eV": null, "upper_mark_eV": -0.8}, "Mn 3d": {"electrons_per_atom": 5.4, "centre_eV": -3.5, "lower_mark_eV": -4.5, "upper_mark_eV": -1.7}, "Te 5s": {"electrons_per_atom": 1.8, "centre_eV": -11.16, "lower_mark_eV": -12.1, "upper_mark_eV": -8.8}, "Te 5p": {"electrons_per_atom": 4.6, "centre_eV": -2.76, "lower_mark_eV": -4.9, "upper_mark_eV": -0.8}}, "states_at_the_fermi_level_per_eV_per_atom": 0.33, "mean_states_per_eV_per_atom_in_ranges_from_the_fermi_level": {"−1.5 to 0 eV": 0.58, "−0.3 to 0 eV": 0.33, "0 to 0.3 eV": 0.29, "0 to 1.5 eV": 0.26}, "shares_at_the_fermi_level_percent": {"Te 5p": 70, "Mn 3d": 12, "Y 4d": 11, "Te 5s": 3, "the rest": 4}, "states_at_the_fermi_level_per_eV_per_atom_of_its_element": {"Y 4d": 0.19, "Mn 3d": 0.2, "Te 5s": 0.015, "Te 5p": 0.38}}, "structure": {"cell": {"a": 7.858, "b": 4.198, "c": 8.562, "beta": 94.03}, "sites": [["Y", "2e", 0.1231, 0.25, 0.2852], ["Mn", "2e", 0.6466, 0.25, 0.1626], ["Te", "2e", 0.1214, 0.25, 0.9012], ["Te", "2e", 0.5982, 0.25, 0.8352], ["Te", "2e", 0.7764, 0.25, 0.4635]], "relaxed_in": "r²SCAN+rVV10", "starting_structure": "a calculated one from the Alexandria database"}, "ground_state": {"method": "r²SCAN+rVV10", "program": "our DFT code", "energy_above_hull_meV_per_atom": 76, "magnetic_order": "ferromagnetic"}, "repeats": [{"of": "the analysis of the shells", "report": ["Where the record gives no value, any figure that this repeat has for it isn't a value either.", "Our own script projected VASP's r²SCAN+rVV10 states of our DFT code's structure on free atoms' orbitals, made orthogonal by Löwdin's method, so counts and shares are approximate.", "Filled states per atom, of the shells that this analysis covers, with their centre, and in brackets their mean energies around the 10% and the 90% mark: Y 4d, 2.0 electrons at −3.01 eV (−9.56 to −0.82); Mn 3d, 5.4 electrons at −3.50 eV (−4.51 to −1.68); Te 5s, 1.8 electrons at −11.16 eV (−12.14 to −8.81); Te 5p, 4.5 electrons at −2.75 eV (−4.93 to −0.84).", "Energies are from the Fermi level, and states are counted down to −12 eV, or −17 for Y 4d, Te 5s and Te 5p. A shell may have gaps between its marks, and a little weight in a distant band can pull either one far out. The d shell of Y is wide enough to take in part of its neighbours' states, so its count can be too high."]}, {"of": "the analysis of the Fermi level", "report": ["Where the record gives no value, any figure that this repeat has for it isn't a value either.", "Our own script projected VASP's r²SCAN+rVV10 states of our DFT code's structure on free atoms' orbitals, made orthogonal by Löwdin's method, so counts and shares are approximate.", "States at the Fermi level, per eV and per atom of each element: Y 4d 0.188, Mn 3d 0.201, Te 5s 0.014 and Te 5p 0.379. So the states there are 11% Y 4d, 12% Mn 3d, 3% Te 5s, 69% Te 5p and 4% in other orbitals. The d shell of Y is wide enough to take in part of its neighbours' states, so its share can be too high.", "All the states, of both spins, per eV and atom: 0.328 at the Fermi level. Below it they average 0.329 over 0.3 eV and 0.576 over 1.5 eV, and above it 0.286 and 0.266.", "Within 1.5 eV of the Fermi level, and averaged over about 0.1 eV, that density is highest (0.84) at −1.40 eV. It is lowest (0.058) at +0.95 eV."]}], "notes_on_the_results": {"notes": ["Part of Y 4d lies far down, among the s bands, which pull its lower mark down to −9.6 eV, and can pull its centre too, which comes out at −3.02 eV, so neither is given as a value.", "Within 1.5 eV of the Fermi level the density of states, per eV and atom and averaged over about 0.1 eV, is highest (0.84) at −1.40 eV. Within 1.5 eV of the Fermi level it is lowest (0.058) at +0.95 eV."]}, "run_times": {"this_property": ["Our DFT code, r²SCAN+rVV10 single point with density of states (10 atoms, 180 k-points, 1,152-point k-mesh for the density of states, spin-polarised): 88 s on 16 vCPUs (AMD EPYC)."]}}